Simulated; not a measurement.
{"formula": "OsS2", "space_group": "Pa-3", "property": "relaxed structure and ground state", "method": {"name": "SCAN", "program": "VASP 6.6.1", "in_general": "The crystal is relaxed with density functional theory in VASP, a plane-wave PAW code, using SCAN, a meta-GGA functional, with spin. DFT starts from a learned potential's guess (PET-MAD or PET-OMat) where that lies near the starting structure, and from the starting structure too where the guess goes far. A few collinear magnetic orders are tried wherever a moment survives, and the relaxation keeps the starting symmetry unless such an order lowers it. All this is at 0 K, for perfectly ordered crystals, without zero-point energy, spin–orbit coupling, a Hubbard U or long-range dispersion forces. VASP gives the energies, forces and stresses, and our own optimiser moves the atoms and the cell, with the stress corrected for the finite cutoff."}, "structure": {"cell": {"a": 5.616}, "sites": [["Os", "4a", 0, 0, 0], ["S", "8c", 0.3849, 0.3849, 0.3849]], "relaxed_in": "SCAN", "starting_structure": "a measured one from the Crystallography Open Database", "before_relaxation": {"space_group": "Pa-3", "cell": {"a": 5.619}, "sites": [["Os", "4a", 0, 0, 0], ["S", "8c", 0.3862, 0.3862, 0.3862]]}}, "values": {"volume_Å3_per_atom": 14.76, "density_g_per_cm3": 9.54, "formation_energy_eV_per_atom": -0.432, "band_gap_eV": 0.19, "least_direct_gap_eV": 0.49, "magnetic_order": "none"}, "measured": ["Measured at an unlisted temperature: a = 5.619 Å (Stingl et al., Zeitschrift für Kristallographie, 1992; COD 9008419). The relaxed volume is 0.2% smaller. In the measured cell, the relaxed fractional coordinates put every atom within 0.02 Å of its measured place."], "notes_on_the_results": {"notes": ["Relaxed OsS₂: space group Pa-3, 12 atoms in the primitive cell, 14.76 Å³ per atom, 9.54 g/cm³", "Neighbours: Os has 6 S at 2.35 Å [OsS₆ octahedron, angles 86 to 94°]. S has 1 S at 2.24 Å and 3 Os at 2.35 Å. The shortest Os–Os distance is 3.97 Å.", "Formation energy: −0.432 eV per atom, from hcp Os (space group P6_3/mmc) and orthorhombic S₈ (space group Fddd).", "Magnetism: no moments survive from a start with parallel spins.", "Band gap (SCAN): 0.19 eV, indirect, from a point near k = (0.45, 0, 0) to Γ. The least direct gap is 0.49 eV, at Γ. Here k is in the reciprocal axes of the conventional cell."]}, "run_times": {"this_calculation": ["VASP, SCAN single point, 3 runs (12 atoms): from 90 s (128 k-points) to 2.0 min (32 k-points, spin-polarised, light settings) on 4 vCPUs (Intel Xeon), summing to 5.1 min.", "The learned potential PET-OMat, finite-difference Hessian to precondition DFT's relaxation (12 atoms): 14 s on 4 vCPUs (Intel Xeon).", "VASP, SCAN relaxation (12 atoms, 54 k-points, 4 steps): 3.8 min on 4 vCPUs (Intel Xeon).", "VASP, SCAN single point with band energies (12 atoms, 108 k-points, bands at 79 k-points): 8.3 min on 4 vCPUs (AMD EPYC).", "Together these used 70 vCPU-minutes."]}}